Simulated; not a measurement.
{"formula": "NaCuO2", "space_group": "C2/m", "property": "Bader charges", "method": {"name": "r²SCAN, with Bader's analysis of the density", "program": "our DFT code", "known_error": "In our tests on over 100 crystals, our DFT code's and VASP's mean charges of an element differed by 0.01 e in the median, and by about 0.3 e at most, in perchlorates, where our DFT code's match a calculation with all the electrons."}, "notes": ["A Bader charge is not an oxidation state: in a salt it's usually smaller, and in an alloy it also counts how the atoms share the space.", "Our own script averages the atoms' charges, and gives any maximum of the density on a bond between two like atoms of a non-metal or metalloid to those atoms.", "The remaining notes are on the crystal's structure and ground state.", "In our tests on oxides and fluorides of Cu or Ag that is beyond divalent, the gap in r²SCAN was typically 45 to 65% narrower than HSE06's, which may itself be too wide."], "structure": {"cell": {"a": 6.387, "b": 2.729, "c": 6.167, "beta": 122.13}, "sites": [["Na", "2a", 0, 0, 0], ["Cu", "2d", 0, 0.5, 0.5], ["O", "4i", 0.1589, 0, 0.727]], "relaxed_in": "r²SCAN", "starting_structure": "a measured one from the Crystallography Open Database"}, "values": {"mean_charges_e": {"Na": 0.88, "Cu": 1.26, "O": -1.07}, "mean_basin_volumes_Å3": {"Na": 7.8, "Cu": 10.1, "O": 13.8}}, "ground_state": {"method": "r²SCAN", "program": "our DFT code", "energy_above_hull_meV_per_atom": 0, "magnetic_order": "none"}, "run_times": {"this_property": ["Our DFT code, r²SCAN single point with Bader charges (4 atoms, 882 k-points): 6 s on 4 vCPUs (AMD EPYC)."]}}